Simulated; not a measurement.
{"formula": "Na2Al(CO3)(PO4)", "space_group": "P2_1/m", "property": "relaxed structure and formation energy", "method": {"name": "r²SCAN", "program": "dft", "known_error": "On oxides and halides in our tests, it missed measured formation enthalpies by 0.07 eV per atom and volumes by 1% on average. Its competing phases and elements may have used any of our builds. Put on one zero, their energies agreed within 0.13 meV per atom in nine of ten, but about one magnetic run in fifty ended in another state."}, "notes": ["A learned potential took the relaxation's first steps, and DFT finished it. No distortion of lower symmetry was looked for, except any that an order of spins or orbitals brings, so the crystal may be unstable against one.", "The hull is built from a list of measured and predicted phases of these elements, in the same method. Most of those were relaxed by a learned potential and then loosely by DFT, which in a few left the potential's cell as it was.", "A label such as O1 counts that element's sites, in the structure's order.", "Our list of phases has no other structure of this formula, so none was compared.", "The relaxed crystal is itself among the listed phases, one from the Materials Project.", "The gap in r²SCAN is typically 20 to 30% too narrow, by our tests."], "values": {"formation_energy_eV_per_atom": -2.389, "energy_above_hull_meV_per_atom": 8, "cohesive_energy_eV_per_atom": 5.44, "band_gap_eV": 5.92, "gap_is_direct": true, "least_direct_gap_eV": 5.92, "density_g_per_cm3": 2.65, "volume_Å3_per_atom": 11.89, "magnetic_order": "none", "dimensions_of_bonding": 3, "is_polar": false, "nearest_neighbours_Å": {"C–O": 1.24, "P–O": 1.53, "Al–O": 1.85, "Na–O": 2.23}, "neighbours": {"Na": "6 O (5 at 2.23 to 2.44 and 1 at 2.87 Å) [1 more O at 3.09 Å]", "Al": "6 O at 1.85 to 1.99 Å [AlO₆ octahedron, angles 67 to 104°]", "C": "3 O (1 at 1.24, 1 at 1.30 and 1 at 1.32 Å)", "P": "4 O (2 at 1.53, 1 at 1.54 and 1 at 1.56 Å)", "O1 and O4": "1 C at 1.30 to 1.32 Å, 1 Al at 1.92 to 1.99 Å (C–O–Al 90 to 92°) and 2 Na at 2.25 to 2.31 Å", "O2": "1 C at 1.24 Å and 2 Na at 2.23 Å", "O3": "1 P at 1.56 Å, 1 Al at 1.85 Å (P–O–Al 137°) and 2 Na at 2.87 Å", "O5": "1 P at 1.54 Å, 1 Al at 1.86 Å (P–O–Al 142°) and 2 Na at 2.43 Å", "O6": "1 P at 1.53 Å, 1 Al at 1.92 Å (P–O–Al 141°) and 1 Na at 2.44 Å"}, "shortest_distances_of_other_pairs_Å": {"Na–Al": 3.0, "Na–Na": 3.07, "Na–C": 3.16}, "lowest_mixture_of_other_formulas": [{"formula": "Na3Al(PO4)2", "space_group": "C2/c", "share_of_atoms": 0.583, "formation_energy_eV_per_atom": -2.619, "structure_is_by_analogy": true}, {"formula": "NaAl(CO3)2", "space_group": "R-3", "share_of_atoms": 0.417, "formation_energy_eV_per_atom": -2.086, "structure_is_from": "Alexandria"}], "energy_above_that_mixture_meV_per_atom": 8}, "structure": {"cell": {"a": 5.118, "b": 6.324, "c": 8.819, "beta": 91.93}, "sites": [["Na", "4f", 0.231, 0.0074, 0.2755], ["Al", "2e", 0.2161, 0.25, 0.8525], ["C", "2e", 0.2843, 0.25, 0.5881], ["P", "2e", 0.7232, 0.25, 0.0689], ["O", "2e", 0.0532, 0.25, 0.6444], ["O", "2e", 0.3307, 0.25, 0.4508], ["O", "2e", 0.4251, 0.25, 0.0283], ["O", "2e", 0.4679, 0.25, 0.6962], ["O", "2e", 0.8769, 0.25, 0.9216], ["O", "4f", 0.2067, 0.5528, 0.838]], "relaxed_in": "r²SCAN", "before_relaxation": {"source": "a calculated one from the Materials Project", "space_group": "P2_1/m", "cell": {"a": 5.172, "b": 6.404, "c": 8.887, "beta": 91.78}, "sites": [["Na", "4f", 0.2369, 0.0047, 0.2723], ["Al", "2e", 0.2174, 0.25, 0.85], ["C", "2e", 0.2721, 0.25, 0.5834], ["P", "2e", 0.7208, 0.25, 0.0696], ["O", "2e", 0.0451, 0.25, 0.6456], ["O", "2e", 0.3083, 0.25, 0.445], ["O", "2e", 0.4251, 0.25, 0.0248], ["O", "2e", 0.4618, 0.25, 0.6878], ["O", "2e", 0.8795, 0.25, 0.9233], ["O", "4f", 0.2154, 0.5536, 0.8359]]}}, "notes_on_the_results": {"notes": ["Through its 6 O, Na shares faces with 1 Na and 1 Al, an edge with 1 Na, and corners with 2 Al, 3 C and 3 P. Through its 6 O, Al shares faces with 2 Na, an edge with 1 C, and corners with 4 Na and 4 P. Through its 3 O, C shares an edge with 1 Al, and corners with 6 Na. Through its 4 O, P shares corners with 6 Na and 4 Al.", "The formation energy is relative to bcc Na, fcc Al, graphite, black P (measured enthalpies usually start from red P or else from white P, which lies higher) and O₂ molecules.", "No moments survive from a start with parallel spins.", "The band gap is direct, at Γ."]}, "run_times": {"relaxation_and_ground_state": ["The learned potential PET-MAD, first guess at the structure, which DFT may not use (24 atoms): 15 s on 4 vCPUs (AMD EPYC).", "r²SCAN single point (24 atoms, 36 k-points, spin-polarised): 23 s on 4 vCPUs (Intel Xeon).", "r²SCAN single point (24 atoms, 144 k-points): 15 s on 16 vCPUs (Intel Xeon).", "r²SCAN relaxation (24 atoms, 36 k-points, 6 steps): 11 s on 16 vCPUs (Intel Xeon).", "r²SCAN single point with band energies (24 atoms, 36 k-points, bands at 96 k-points): 33 s on 16 vCPUs (AMD EPYC).", "r²SCAN single point with band energies (24 atoms, 36 k-points, bands at 5 k-points): 12 s on 4 vCPUs (Intel Xeon).", "Together these used 19 vCPU-minutes."]}}